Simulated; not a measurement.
{"formula": "Zr2V4Si3C3", "space_group": "C2/c", "property": "optical response and colour of a metal", "method": {"name": "r²SCAN", "program": "dft", "known_error": "In our tests on 21 metals, its reflectance near 633 nm missed the measured one by 4 percentage points in the median, but by 19 to 28 in copper, TiN and AuAl₂, and in an earlier test by 38 in VN."}, "notes": ["The spectrum is that of independent particles, without local fields or spin–orbit coupling. The free electrons' damping isn't calculated, but taken as 0.1 eV. The transitions between bands are smeared by 0.1 eV, and their lifetimes, which would smooth peaks and dips, are left out.", "A reflectance is a flat surface's at normal incidence, and the colour is that of its mirror reflection in daylight. They and ε are means over polarisations. The film is free-standing and has that mean ε, and the sunlight is AM1.5G. The sphere is far smaller than the wavelength, and a value for a range is a mean over photon energy.", "The lowest plasmon is taken as the first energy at which ε₁ rises through zero with an ε₂ under 2, or under 5 if that zero is sharp. The strongest peak of energy loss can lie far higher. Over 8 eV ε₁ often grazes zero, so the plasmon can be many eV wide, and another zero could have counted. Its energy hasn't been tested against measurement."], "values": {"unscreened_plasma_energy_of_free_electrons_eV": 2.31, "least_unscreened_plasma_energy_over_polarisations_eV": 1.91, "polarisation_of_plasmon_and_onset": "in the direction in which the crystal conducts best", "lowest_plasmon_eV": 21.09, "interband_onset_eV": null, "reflectance_percent": {"450 nm": 46, "550 nm": 48, "633 nm": 52, "650 nm": 53}, "permittivity_at_633_nm": {"ε1": 0.44, "ε2": 18}, "interband_ε2": {"0.5 eV": 82, "0.75 eV": 63, "1 eV": 47, "1.25 eV": 34, "1.5 eV": 25, "2 eV": 18, "3 eV": 14, "5 eV": 14}, "colour_CIELAB": {"L*": 75, "a*": 2, "b*": 3, "C*": 3}, "sunlight_absorbed_by_an_opaque_piece_percent": 43, "daylight_through_a_10_nm_film_percent": 26, "width_of_hyperbolic_range_eV": 0.0, "absorption_of_a_small_sphere_in_water_um2_per_um3": {"400 to 700 nm": 14, "700 to 1350 nm": 5.0}, "mean_interband_ε2_from_800_to_2500_nm": 48}, "structure": {"cell": {"a": 8.997, "b": 5.194, "c": 13.076, "beta": 103.82}, "sites": [["Zr", "8f", 0.0398, 0.0803, 0.8831], ["V", "8f", 0.1117, 0.4093, 0.0817], ["V", "8f", 0.2252, 0.4218, 0.4183], ["Si", "4e", 0, 0.4292, 0.25], ["Si", "8f", 0.2424, 0.1563, 0.2507], ["C", "4c", 0.25, 0.25, 0], ["C", "8f", 0.0858, 0.2568, 0.4999]], "relaxed_in": "r²SCAN", "starting_structure": "a calculated one from the Open Quantum Materials Database"}, "ground_state": {"method": "r²SCAN", "program": "dft", "energy_above_hull_meV_per_atom": 44, "magnetic_order": "none"}, "notes_on_the_results": {"notes": ["The free electrons' plasma energy is 2.31 eV (2.7 along b, 2.3 perpendicular to the bc plane and 1.9 along c). The plasmon is given for light polarised in the direction in which the crystal conducts best. That polarisation's ε₁ first rises through zero at 1.75 eV, but with an ε₂ of 20 that is too damped to count as a plasmon. The lowest zero that is sharp, or has little loss, is the plasmon at 21.09 eV.", "For light polarised in the direction in which the crystal conducts best, the ε₂ of the transitions between bands is already over 1 at 0.3 eV, the lowest energy that is looked at, so no onset is given. A clear window, in which it stays under 1 just above the plasmon, is looked for only where the plasmon lies under 5 eV.", "At 633 nm, by axis, ε is −3.6 + 16i at 5° from c, 2.3 + 20i nearly perpendicular to the bc plane and 2.5 + 18i along b. Depending on the polarisation, the reflectance runs from 50 to 55%, a contrast of 5 points.", "The absorption of a small sphere of it in water has no strong, clear peak between 0.5 and 5 eV, but rises to 34 μm² per μm³ by 5 eV. The sphere's plasmon needs ε₁ near −3.5 and a small ε₂.", "From 1.54 eV to 2.31 eV, ε₁ is negative for one polarisation and positive for another, and that is the widest of several such stretches. But to count as hyperbolic it has to be larger in size than ε₂ in both, and no such range is 0.05 eV wide. Within that stretch it comes nearest at 2.04 eV, where ε is −2.7 + 15i at 4° from c and 3.3 + 18i along b."]}, "run_times": {"this_property": ["r²SCAN single point with independent-particle optics (24 atoms, 243 k-points, 257 bands, k·p interpolation between the k-points): 91 s on 16 vCPUs (AMD EPYC)."]}}